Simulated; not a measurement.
{"compound": "V(C9H18N)4", "formula": "C36H72N4V", "g_per_mol": 611.9, "ligands_with_charges_guessed_from_their_bond_lengths": {"C9H18N": "CC(C)(C)C(=[N-])C(C)(C)C, bound by 1 N"}, "crystal": "The start is a measured structure (at 100 K, Damon et al., 2015, doi:10.1021/acs.inorgchem.5b02017; COD 4346715). As it's used here, it's in Pnna and is made of molecules, with 4 C36H72N4V in a primitive cell.", "method": "Plane-wave PAW DFT in VASP 6.6.1, at 520 eV, without spin–orbit coupling. rev-vdW-DF2 relaxed the crystal, with its cell and in its starting symmetry unless a mode at Γ proved clearly unstable, and the free molecule. r²SCAN-D4, r²SCAN+rVV10 and, in all but the dearest crystals, PBE0-D4 are single points on those structures. The compound is taken to stay this crystal and to evaporate whole: melting, other crystal forms, the loss of a ligand and decomposition weren't calculated, so a value doesn't show that it can be sublimed. Each molecule is in a cube that keeps it over 9 Å from its images, with a dipole correction. The crystal's k-mesh is 1×1×1 for its energies, in a primitive cell of 15.0×15.4×16.4 Å, and repeats over at least 10.5 Å for its relaxation. PBE0's exact exchange is cut off at 7 Å in both phases. No larger or smaller molecule was tried in the vapour. Its vibrations weren't calculated, so it has no vapour pressure, and the crystal's stability is untested.", "known_errors": ["In a check against measurements, rev-vdW-DF2 met our marks for enthalpies and temperatures, but missed our mark for changes between like compounds. They're mostly halides, carbonyls, cyclopentadienyls and β-diketonates, with no amide or alkoxide. Some vibrations, single points and gases' shapes were redone after its first scores.", "On 69 measured crystals the enthalpy's mean error was 13% in rev-vdW-DF2, 13% in r²SCAN-D4, 19% in r²SCAN+rVV10 and 11% in PBE0-D4, with biases of +8%, +3%, +17% and +3%. Part of that is the measurements', as two of one compound differ by 13% on average, in the 39 that have several. In rev-vdW-DF2 the change between 92 like pairs was off by 14 kJ/mol (81% of its mean size), with the right sign in 40 of the 53 changes of 10 kJ/mol or more.", "On 29, the kelvins at which a measured pressure is reached were off by 8%, 12%, 8% and 12%, in that order of methods, and the pressures by a mean 1.0, 1.6, 1.0 and 1.7 powers of ten. For the 16 metal-organics, hypothetical packings included, log10 of the calculated pressure over the measured one averaged +1.2, +1.9, +0.1 and +2.4, and 9 M(acac)3's entropies of sublimation were 12 to 20% too high, which r²SCAN+rVV10's high enthalpies offset.", "Hypothetical packings were off by 24% in 25 enthalpies and 15% in 6 temperatures, in rev-vdW-DF2. The worst temperature, ZrBr4's, was off by -44%.", "A second DFT program, our DFT code, repeated 44 early crystals' static energies on the same structures. It differed by a mean 1.5% in r²SCAN+rVV10, but was always lower in rev-vdW-DF2: by 4 to 7% for compounds with carbon, and by up to 18% for halides.", "In small crystals, 680 eV (six tested) or finer grids (five) moved the static energies by 0.6% at most. Another 3 Å on the least vacuum and the mesh's least repeat (eleven) moved them by up to 0.3%, or 2% in SbI3. A larger cell for the vibrations moved six crystals' entropies by up to 1.6%, and their lowest optical modes by up to 7%, but in 39 whose first cell had forces of over 0.04 eV/Å it moved the entropy by up to 6%, and in 17 of those a low mode by 10 to 58%. ", "For a random 30 early molecules of over 35 atoms, a longer search of the gas's shapes, from another seed, gained at most 0.6 kJ/mol (0.3% of the static energy). "], "spin": {"net_unpaired_electrons": "1", "about": "The lowest that was found in r²SCAN, for the molecule in its starting shape. It's held in both phases, with the crystal's molecules parallel.", "others_in_kJ_per_mol_above_it": {"3": 231}}, "sublimation": [{"change": "V(C9H18N)4, crystal → V(C9H18N)4, gas", "static_energy_kJ_per_mol": {"rev-vdW-DF2": 174.5, "r²SCAN-D4": 146.0, "r²SCAN+rVV10": 177.5, "PBE0-D4": 134.9, "range": "42.6 kJ/mol, 27% of their mean size"}, "enthalpy_at_298_K_kJ_per_mol_guessed_as_2RT_less": {"rev-vdW-DF2": 169.6, "r²SCAN-D4": 141.1, "r²SCAN+rVV10": 172.5, "PBE0-D4": 129.9, "range": "42.6 kJ/mol, 28% of their mean size"}}], "parts_of_the_first_static_energy_kJ_per_mol": {"parting_the_rigid_molecules_in_rev-vdW-DF2": 179.2, "their_relaxing_in_the_gas_in_rev-vdW-DF2": -4.6, "the_D4_term_of_r²SCAN-D4": 114.2, "the_D4_term_of_PBE0-D4": 173.7}, "in_rev-vdW-DF2": {"mean_bonds_Å": {"measured": {"V–N": 1.836}, "relaxed_crystal": {"V–N": 1.821}, "gas": {"V–N": 1.82}}, "crystal": {"density_g_per_cm3": 1.071, "short_contacts_between_molecules_Å": {"H···H": 2.07, "C···H": 2.88, "C···C": 3.74}, "space_group": "Pnna", "hall_symbol": "-P 2a 2bc", "cell_Å_and_degrees": [16.44, 15.374, 15.02, 90.0, 90.0, 90.0], "fractional_sites": "V 0.4234 0.2500 0.7500; N 0.3781 0.2417 0.6397; N 0.4690 0.1424 0.7586; C 0.3502 0.2320 0.5613; C 0.4969 0.0660 0.7694; C 0.2132 0.2327 0.6345; C 0.2357 0.1344 0.5056; C 0.2262 0.2979 0.4842; C 0.3868 0.2382 0.3904; C 0.4509 0.1297 0.4957; C 0.4849 0.2878 0.5041; C 0.6348 0.1367 0.7618; C 0.6099 0.0199 0.8736; C 0.6213 0.9849 0.7092; C 0.4595 0.8983 0.7726; C 0.3915 0.0065 0.8725; C 0.3653 0.0063 0.7080; C 0.2575 0.2242 0.5451; C 0.4157 0.2226 0.4865; C 0.5898 0.0508 0.7784; C 0.4309 0.9931 0.7800; H 0.1472 0.2244 0.6242; H 0.2240 0.2970 0.6645; H 0.2340 0.1834 0.6824; H 0.2546 0.0818 0.5510; H 0.1690 0.1300 0.4971; H 0.2636 0.1224 0.4402; H 0.1593 0.3002 0.4881; H 0.2423 0.2888 0.4140; H 0.2496 0.3617 0.5062; H 0.4385 0.2271 0.3450; H 0.3667 0.3059 0.3806; H 0.3374 0.1948 0.3692; H 0.5002 0.1196 0.4469; H 0.4042 0.0795 0.4842; H 0.4757 0.1206 0.5632; H 0.5126 0.2769 0.5698; H 0.4623 0.3553 0.5023; H 0.5320 0.2807 0.4523; H 0.6150 0.1876 0.8083; H 0.6238 0.1606 0.6937; H 0.7008 0.1265 0.7703; H 0.6763 0.0106 0.8803; H 0.5910 0.0689 0.9229; H 0.5804 0.9580 0.8907; H 0.6031 0.9178 0.7233; H 0.6884 0.9868 0.7085; H 0.6002 0.0022 0.6418; H 0.5077 0.8812 0.8201; H 0.4805 0.8828 0.7049; H 0.4072 0.8555 0.7868; H 0.3680 0.0733 0.8788; H 0.4355 0.9950 0.9266; H 0.3406 0.9603 0.8813; H 0.3910 0.9966 0.6409; H 0.3396 0.0722 0.7111; H 0.3161 0.9586 0.7176"}, "gas": {"V(C9H18N)4": {"search": "The learned potential OrbMol-v2 relaxed 40 shaken starts, with any groups turned, and no other isomer tried. DFT relaxed the shape that it has in the crystal's start, and the potential's lowest. They ended within 0.3 kJ/mol.", "ligand_atoms_at_bonding_distance": "V has 4 N", "dipole_D": 0.0, "structure_Å": "V 0.000 0.000 0.000; N 1.120 0.813 -1.182; N -0.805 0.574 1.529; N -1.470 -0.174 -1.059; N 1.155 -1.213 0.713; C 1.889 1.327 -2.054; C -1.381 0.906 2.612; C -2.514 -0.227 -1.782; C 2.006 -2.006 1.224; C 1.674 3.440 -0.705; C 2.273 3.657 -3.099; C 3.926 2.702 -1.438; C 3.610 0.605 -3.886; C 1.145 0.809 -4.397; C 2.003 -1.035 -2.961; C -2.606 3.106 2.889; C -0.186 3.102 2.340; C -0.885 2.446 4.624; C -3.424 0.212 4.090; C -1.157 -0.861 4.384; C -2.541 -1.333 2.370; C -2.226 -2.723 -1.662; C -4.496 -1.846 -2.127; C -2.663 -1.665 -3.863; C -3.917 1.284 -3.392; C -4.351 1.245 -0.904; C -2.291 2.296 -1.824; C 4.363 -1.192 0.917; C 2.830 0.072 2.416; C 3.732 -2.100 3.188; C 1.342 -4.143 2.412; C 0.738 -3.819 0.027; C 3.108 -4.257 0.603; C 2.439 2.766 -1.853; C 2.190 0.453 -3.314; C -1.272 2.364 3.135; C -2.140 -0.232 3.369; C -2.994 -1.589 -2.355; C -3.272 1.122 -2.005; C 3.222 -1.342 1.950; C 1.827 -3.542 1.074; H 2.048 4.467 -0.568; H 1.805 2.892 0.237; H 0.595 3.485 -0.919; H 1.210 3.759 -3.370; H 2.656 4.665 -2.871; H 2.818 3.289 -3.977; H 4.266 3.710 -1.149; H 4.582 2.346 -2.243; H 4.055 2.040 -0.567; H 3.706 -0.046 -4.771; H 4.370 0.284 -3.156; H 3.847 1.627 -4.207; H 1.255 0.123 -5.254; H 1.257 1.836 -4.771; H 0.127 0.694 -3.993; H 0.969 -1.248 -2.655; H 2.665 -1.334 -2.133; H 2.244 -1.651 -3.843; H -2.472 4.176 3.120; H -3.427 2.730 3.511; H -2.904 3.023 1.832; H -0.092 4.133 2.717; H -0.433 3.143 1.270; H 0.789 2.602 2.439; H 0.093 1.971 4.802; H -1.620 1.982 5.294; H -0.798 3.506 4.913; H -3.867 -0.663 4.593; H -4.170 0.594 3.376; H -3.255 0.977 4.858; H -1.624 -1.746 4.848; H -0.877 -0.167 5.188; H -0.239 -1.188 3.870; H -1.660 -1.787 1.897; H -3.180 -0.929 1.568; H -3.101 -2.120 2.901; H -2.387 -2.705 -0.573; H -1.146 -2.641 -1.841; H -2.573 -3.693 -2.052; H -4.754 -2.839 -2.532; H -4.734 -1.852 -1.052; H -5.145 -1.111 -2.620; H -3.257 -0.971 -4.469; H -2.864 -2.686 -4.227; H -1.596 -1.449 -4.035; H -4.667 0.515 -3.620; H -3.158 1.275 -4.189; H -4.428 2.260 -3.432; H -3.891 1.137 0.091; H -5.144 0.491 -1.003; H -4.822 2.241 -0.960; H -1.448 2.222 -2.530; H -1.875 2.319 -0.808; H -2.822 3.245 -2.010; H 4.003 -0.643 0.032; H 4.765 -2.160 0.587; H 5.191 -0.617 1.365; H 3.679 0.526 2.952; H 1.963 0.041 3.095; H 2.565 0.716 1.566; H 4.075 -3.119 2.969; H 2.958 -2.154 3.969; H 4.589 -1.550 3.609; H 0.444 -3.613 2.770; H 2.103 -4.106 3.201; H 1.070 -5.201 2.257; H 1.003 -3.382 -0.948; H -0.226 -3.393 0.333; H 0.617 -4.907 -0.097; H 2.895 -5.333 0.491; H 3.947 -4.159 1.303; H 3.431 -3.877 -0.379"}}}, "run_times": ["r²SCAN single point on a molecule, to choose its spin, in VASP, 2 runs (113 atoms): 159 to 974 s each on 32 vCPUs (AMD EPYC, Intel Xeon).", "rev-vdW-DF2 relaxation of a crystal and its cell in VASP (452 atoms): 6,882 s on 32 vCPUs (AMD EPYC).", "single points on a crystal, up to r²SCAN+rVV10, in VASP (452 atoms): 3,212 s on 32 vCPUs (Intel Xeon).", "single points on a crystal, up to PBE0, in VASP (452 atoms): 12,053 s on 32 vCPUs (Intel Xeon).", "rev-vdW-DF2 single point on a molecule in its crystal's shape, in VASP (113 atoms): 1,426 s on 32 vCPUs (AMD EPYC).", "a search of a molecule's shapes, with the learned potential OrbMol-v2 (113 atoms): 574 s on 8 vCPUs (AMD EPYC).", "rev-vdW-DF2 relaxation of a molecule in VASP, 2 runs (113 atoms): 1,732 to 3,615 s each on 32 vCPUs (AMD EPYC, Intel Xeon).", "single points on a molecule, up to r²SCAN+rVV10, in VASP (113 atoms): 2,941 s on 32 vCPUs (AMD EPYC).", "single points on a molecule, up to PBE0, in VASP (113 atoms): 2,680 s on 32 vCPUs (AMD EPYC)."]}